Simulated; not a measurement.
{"formula": "Ru2MnSi", "space_group": "Fm-3m", "property": "optical response and colour of a metal", "method": {"name": "r²SCAN", "program": "dft", "known_error": "In our tests on 21 metals, its reflectance near 633 nm missed the measured one by 4 percentage points in the median, but by 19 to 28 in copper, TiN and AuAl₂, and in an earlier test by 38 in VN."}, "notes": ["The spectrum is that of independent particles, without local fields or spin–orbit coupling. The free electrons' damping isn't calculated, but taken as 0.1 eV. The transitions between bands are smeared by 0.1 eV, and their lifetimes, which would smooth peaks and dips, are left out.", "A reflectance is a flat surface's at normal incidence, and the colour is that of its mirror reflection in daylight. They and ε are means over polarisations. The film is free-standing and has that mean ε, and the sunlight is AM1.5G. The sphere is far smaller than the wavelength, and a value for a range is a mean over photon energy.", "These are the figures of the magnetic order that is given, and can change much with that order. The plasma energy and colour can be far off if the moments are false. Its magnetic order, with its orbitals, has less symmetry than the structure, and so adds to any difference between polarisations. Domains, or warmth, would average that part out.", "The lowest plasmon is taken as the first energy at which ε₁ rises through zero with an ε₂ under 2, or under 5 if that zero is sharp. The strongest peak of energy loss can lie far higher. Over 8 eV ε₁ often grazes zero, so the plasmon can be many eV wide, and another zero could have counted. Its energy hasn't been tested against measurement.", "The remaining notes are on the crystal's structure and ground state.", "r²SCAN can give a metal moments that are too large, or that the real one lacks, and can choose the wrong order."], "caution": "The crystal's structure or ground state is in some doubt; see the notes after the results.", "structure": {"cell": {"a": 5.883}, "sites": [["Ru", "8c", 0.25, 0.25, 0.25], ["Mn", "4a", 0, 0, 0], ["Si", "4b", 0.5, 0.5, 0.5]], "relaxed_in": "r²SCAN", "starting_structure": "a calculated one from the Materials Cloud three-dimensional crystals database, as copied in the data set Massive Atomic Diversity"}, "values": {"unscreened_plasma_energy_of_free_electrons_eV": 3.93, "polarisation_of_plasmon_and_onset": "in the direction in which the crystal conducts best", "lowest_plasmon_eV": 20.11, "interband_onset_eV": null, "reflectance_percent": {"450 nm": 51, "550 nm": 51, "633 nm": 53, "650 nm": 53}, "permittivity_at_633_nm": {"ε1": 14, "ε2": 25}, "interband_ε2": {"0.5 eV": 29, "0.75 eV": 12, "1 eV": 18, "1.25 eV": 16, "1.5 eV": 20, "2 eV": 25, "3 eV": 22, "5 eV": 9.8}, "colour_CIELAB": {"L*": 77, "a*": 0, "b*": 0, "C*": 0}, "sunlight_absorbed_by_an_opaque_piece_percent": 47, "daylight_through_a_10_nm_film_percent": 18, "width_of_hyperbolic_range_eV": null, "absorption_of_a_small_sphere_in_water_um2_per_um3": {"400 to 700 nm": 8.8, "700 to 1350 nm": 4.2}, "mean_interband_ε2_from_800_to_2500_nm": 17}, "ground_state": {"method": "r²SCAN", "program": "dft", "energy_above_hull_meV_per_atom": 0, "magnetic_order": "antiferromagnetic"}, "notes_on_the_results": {"notes": ["The free electrons' plasma energy is 3.93 eV (4.4 at 40° from b, 4.4 at 36° from c and 2.8 at 55° from c). The plasmon is given for light polarised in the direction in which the crystal conducts best. That polarisation's ε₁ first rises through zero at 0.95 eV, but with an ε₂ of 20 that is too damped to count as a plasmon. The lowest zero that is sharp, or has little loss, is the plasmon at 20.11 eV.", "Up to 8 eV, the mean ε₂ of the transitions between bands has local peaks of 25 at 2.0 eV and 8.4 at 6.6 eV. For light polarised in the direction in which the crystal conducts best, the ε₂ of the transitions between bands is already over 1 at 0.3 eV, the lowest energy that is looked at, so no onset is given. A clear window, in which it stays under 1 just above the plasmon, is looked for only where the plasmon lies under 5 eV.", "At 633 nm, depending on the polarisation, the reflectance runs from 51 to 55%, a contrast of 4 points.", "Between 0.5 and 5 eV, a small sphere of it in water absorbs with its most prominent peak at 1.16 eV, where its cross-section for each volume is 4.7 μm² per μm³ and ε is 4.7 + 16i for the polarisation that absorbs most. By 5 eV that cross-section has risen further, to 53. The sphere's plasmon needs ε₁ near −3.5 and a small ε₂.", "From 0.69 eV to 0.77 eV the crystal is hyperbolic: ε₁ is negative for one polarisation and positive for another, and in both larger in size than ε₂. The loss matters least at 0.71 eV, where ε is −28 + 21i at 35° from c and 14 + 11i at 55° from b. Its lower end is set by the positive ε₁, where ε is 11 + 12i at 55° from b. Its upper end is set by the negative ε₁, where ε is −16 + 17i at 35° from c.", "The order of its spins splits polarisations that the structure makes alike, so its contrast between polarisations and any hyperbolic range may owe something to that order, and aren't given as values.", "The remaining notes are on the crystal's structure and ground state.", "In its magnetic order, a distortion shifts atoms by up to 0.01 Å, which is averaged out in the structure that is given."]}, "run_times": {"this_property": ["r²SCAN single point with independent-particle optics (8 atoms, 864 k-points, 63 empty bands, spin-polarised): 18 min on 4 vCPUs (AMD EPYC)."]}}